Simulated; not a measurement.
{"formula": "BiTaO4", "space_group": "Pnna", "property": "point defect", "of": {"defect": "Sm on Bi's site"}, "method": {"name": "r²SCAN supercell at one k-point, searched from several starting structures in PBEsol, relaxed in VASP, given its energies by single points in our DFT code, corrected for its size, and set against HSE06's band edges, with the 4f electrons of Sm held in the core, as many as Sm³⁺ has", "program": "VASP 6.6.1 for the supercells' structures, with our DFT code for their energies, our DFT code for the band edges and the permittivity, and pydefect 0.10.1 for the correction", "known_error": "This sort of defect wasn't checked systematically, but donors' levels deeper than 0.1 eV were 0.4 eV from measured ones on average, and anion vacancies' 0.6 eV; any level at which the 4f shell of Sm gains or loses an electron is missing, and so is any charge that needs one; formation energies were 0.5 eV off for Schottky and Frenkel pairs, nearly all in halides, and a like calculation of neutral oxygen vacancies was 0.8 eV off. All those tests but the oxygen vacancies' had VASP's energies for the supercells, and not our DFT code's. The cells weren't relaxed again in our DFT code, which would usually change the energies only slightly."}, "notes": ["Charges from +4 to −2 were calculated, in a supercell of 96 atoms whose images lie 11.3 Å apart. There, at one mean-value k-point, away from Γ, VASP relaxed 25 defect structures with PBEsol, and then, with r²SCAN, the best at each charge that the defect held. A relaxation stops, often at its first step in the second functional, once it is predicted to gain under 4 meV more in the first or 8 meV in the second, and that gain is counted. One that runs out of steps may have up to 50 meV left. The size correction (after Kumagai and Oba) uses a static permittivity of 30 to 112 by axis.", "The 4f electrons of Sm are held in the core, so any band edge, level or trapping that they would bring is left out.", "The remaining notes are on the crystal's structure and ground state.", "With spin–orbit coupling a gap in r²SCAN is usually too narrow, so it needn't be nearer the real one than the gap without."], "caution": "Some of these results are doubtful; see the notes after them.", "values": {"host_band_gap_eV": 4.45, "stable_charges": null, "transition_levels": [{"charges": "+3/+2", "above_valence_band_eV": null, "below_conduction_band_eV": null}, {"charges": "+2/0", "above_valence_band_eV": null, "below_conduction_band_eV": null}], "formation_energy_with_fermi_level_at_valence_band_top_eV": {"+3": null, "+2": null, "0": 0.83}, "formation_energy_with_fermi_level_in_mid_gap_eV": 0.83, "growth_for_these_energies": {"favours_the_defect": "most", "chemical_potentials_from_elements_at_0_K_eV": {"Sm": -8.7, "Bi": -2.05}, "in_equilibrium_with": ["solid SmTaO₄ from the Materials Project"]}, "unpaired_electrons_outside_4f_shells": {"+3": null, "+2": 0, "0": 0}}, "structure": {"cell": {"a": 5.66, "b": 11.801, "c": 4.985}, "sites": [["Bi", "4c", 0.25, 0, 0.2209], ["Ta", "4d", 0.6361, 0.25, 0.25], ["O", "8e", 0.0849, 0.0977, 0.9123], ["O", "8e", 0.1435, 0.6959, 0.0058]], "relaxed_in": "r²SCAN", "starting_structure": "a measured one from the Crystallography Open Database"}, "ground_state": {"method": "r²SCAN", "program": "our DFT code", "energy_above_hull_meV_per_atom": 0, "magnetic_order": "none"}, "notes_on_the_results": {"notes": ["Aligned by the mean electrostatic potential, HSE06's valence-band top lies 0.67 eV below r²SCAN's, and its conduction-band bottom 0.28 eV above r²SCAN's, whose gap is 3.50 eV with the supercell's settings. These values leave out spin–orbit coupling, which narrows the ground state's gap by 0.27 eV. Unless it is said below, a deep level stays put while those edges move, so its depth changes by that edge's shift.", "The formation energies and levels are from single points in our DFT code with r²SCAN, at the same k-point, on the structures that VASP relaxed: the perfect cell's and the defect's at charges of +4, +3, +2, 0, −1 and −2, and also as the trapped hole distorts it. The elements' energies are our DFT code's too, as the chemical potentials are. The structures, the spins, the orbitals that decide which states count and the relaxation that follows a capture are VASP's. So are r²SCAN's own gap and band edges above. Our DFT code holds the 4f electrons of Sm in the core too, with an f projector that was set by agreement with VASP.", "At a charge of 0, it has 6 O at 2.27 to 2.50 Å, where Bi had 4 O at 2.14 to 2.32 Å. At a charge of −2, it has 6 O at 2.26 to 2.52 Å, where Bi had 4 O at 2.14 to 2.32 Å. At a charge of +3, with one unpaired electron and 89% of the atoms' spin on two O, it has 7 O at 2.28 to 2.58 Å, where Bi had 5 O at 2.14 to 2.75 Å, and lies 0.7 Å off the site, and one O atom has moved 1.4 Å off its site, and two O have formed a bond of 1.35 Å.", "The following capture's numbers are only for information, and aren't settled, since the energy of one of its two charges isn't. At a charge of −2 the defect can capture a hole from the valence-band top, which frees 3.44 eV. The atoms then move, by 5.8 amu^½ Å in mass-weighted distance, and give 0.87 eV to phonons, so the emission peaks at 2.57 eV. Of that relaxation, 0.08 eV is the correction for the cell's size, mostly for the ions' polarisation beyond it. The motion and its forces are only those within the cell. By the forces that set off that motion, the phonons' mean energy is 40 meV, and so the Huang–Rhys factor is 22. That makes the band 0.44 eV wide at half its height in the cold, and 0.55 eV at 300 K. The two states' parabolas cross 1.9 eV up, which is the classical barrier to capture without light. Any error in HSE06's gap passes into these energies. This capture is at the level (−1/−2), 3.44 eV above the valence-band top and 1.01 eV below the conduction-band bottom. That isn't among the levels above, since the state at a charge of −1 misses being stable by 0.35 eV where it comes nearest. In that state, with one unpaired electron and 61% of the atoms' spin on two Bi, it has 6 O at 2.27 to 2.51 Å, where Bi had 4 O at 2.14 to 2.32 Å.", "A state at a charge of +4 isn't counted, since this method can't put a further, loosely held hole on the same footing as the trapped first one.", "At a charge of −2, but for the move of the conduction-band bottom to HSE06's, electrons are bound hardly more deeply than in the perfect crystal, if at all, and may lie on the host. So that charge isn't counted. The closed shell at a charge of +2 came out unstable beside a stable open one, from whose structure it wasn't started. So a lower form or spin of it may have been missed, and its energy and levels aren't settled. Whether a charge more negative than 0 is stable isn't known, since that turns on an energy that this method can't give.", "These numbers aren't settled, and are only for information. With the Fermi level at the valence-band top, the formation energy came out at 0.51 eV at a charge of +2, 4.97 eV at −1 and 8.41 eV at −2.", "With the Fermi level at the valence-band top, the formation energy is 0.40 eV at a charge of +1. By these runs that charge is never stable.", "O₂ is taken as no richer than at 1000 K and 1 bar, and all else is at 0 K. With the Fermi level near enough to the valence-band top its energy is below zero, so it would form until it had pushed the Fermi level back.", "Its structure at a charge of +2 isn't described here, and may differ by bonds that are broken or made. An electron that might trap itself beside it wasn't sought. Only the nearest neighbours are listed, so longer bonds may be left out. In such a compound of Bi and Ta, HSE06's gap may be too wide as well as too narrow, and the levels' depths err with it. The edges' error also passes into the formation energies of charged states, and of those with a shallow or localised carrier.", "With two or more holes, this defect may have a lower structure than the search found, since the atoms around it can then bond or move in more ways than were tried. So the values that this is likeliest to change aren't given, and the others are for the structures that were found.", "The remaining notes are on the crystal's structure and ground state.", "Without spin–orbit coupling, a wide gap in r²SCAN of an oxide of Bi is typically within about 10% of the measured edge of absorption."]}, "run_times": {"this_property": ["Our DFT code, r²SCAN single point, 2 runs: 12 s (24 atoms, 24 k-points) and 90 s (96 atoms, 1 k-point) on 4 vCPUs.", "Our DFT code, r²SCAN single point, 7 runs (96 atoms, 1 k-point): from 28 s (charged cell) to 69 s (spin-polarised, charged cell) on 16 vCPUs (Intel Xeon), summing to 4.8 min.", "Our DFT code, HSE06 single point with band energies (24 atoms, 18 k-points, bands at 3 k-points): 68 s on 16 vCPUs (AMD EPYC).", "Our DFT code, r²SCAN single point with band energies, 2 runs (24 atoms, 64 k-points): 22 s (bands at 4 k-points) and 28 s (bands at 14 k-points) on 4 vCPUs.", "Our DFT code, r²SCAN DFPT Γ-point phonons, permittivity and Born charges with their ground state (24 atoms, 24 k-points, further k-points of its own for the field's response): 68 s on 16 vCPUs (AMD EPYC).", "Our DFT code, r²SCAN DFPT Γ-point phonons with their ground state (24 atoms, 120 k-points): 2.3 min on 16 vCPUs (AMD EPYC).", "pydefect, finite-size charge corrections, 35 runs: 2 to 9 s each on 4 vCPUs, summing to 1.9 min.", "Its runs, timed or not, include those on the perfect crystal, and any on an element, but not those behind its hull of competing phases."]}}